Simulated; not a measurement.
{"formula": "Mg2PdGa3", "space_group": "P6_3/mmc", "property": "relaxed structure and formation energy", "method": {"name": "r²SCAN", "program": "dft", "known_error": "On alloys and other crystals with few anions or none in our tests, it missed measured formation enthalpies by 0.05 eV per atom and volumes by 1.5% on average. Its competing phases and elements may have used any of our builds. Put on one zero, their energies agreed within 0.13 meV per atom in nine of ten, but about one magnetic run in fifty ended in another state."}, "notes": ["A learned potential took the relaxation's first steps, and DFT finished it. No distortion of lower symmetry was looked for, except any that an order of spins or orbitals brings, so the crystal may be unstable against one.", "The hull is built from a list of measured and predicted phases of these elements, in the same method. Most of those were relaxed by a learned potential and then loosely by DFT, which in a few left the potential's cell as it was.", "In our tests the cohesive energies of 22 transition metals missed by 0.4 eV per atom on average, and a compound carries its elements' errors in proportion.", "The states at the Fermi level are averaged over about 0.1 eV.", "The formation energy is relative to hcp Mg, fcc Pd (ferromagnetic in r²SCAN, unlike the real metal; the moments lower that metal by about 10 meV per Pd atom) and α-Ga.", "Our list of phases has no other structure of this formula, so none was compared."], "values": {"formation_energy_eV_per_atom": -0.387, "energy_above_hull_meV_per_atom": 0, "cohesive_energy_eV_per_atom": 3.06, "band_gap_eV": 0.0, "states_at_fermi_level_per_eV_per_atom": 0.23, "unenhanced_sommerfeld_coefficient_mJ_per_K2_per_mol_of_atoms": 0.53, "density_g_per_cm3": 6.0, "volume_Å3_per_atom": 16.79, "magnetic_order": "none", "dimensions_of_bonding": 3, "is_polar": false, "nearest_neighbours_Å": {"Ga–Ga": 2.57, "Pd–Ga": 2.62, "Mg–Ga": 3.02}, "neighbours": {"Mg": "9 Ga (3 at 3.02 and 6 at 3.08 Å), 3 Pd at 3.06 Å and 4 Mg (3 at 3.19 and 1 at 3.23 Å)", "Pd": "6 Ga at 2.62 Å and 6 Mg at 3.06 Å [icosahedron]", "Ga": "4 Ga (2 at 2.57 and 2 at 2.66 Å), 2 Pd at 2.62 Å and 6 Mg (2 at 3.02 and 4 at 3.08 Å) [icosahedron]"}, "lowest_mixture_of_other_formulas": [{"formula": "Mg2Pd2Ga3", "space_group": "C2/m", "share_of_atoms": 0.583, "formation_energy_eV_per_atom": -0.54, "structure_is_from": "Alexandria"}, {"formula": "MgGa2", "space_group": "P6_3/mmc", "share_of_atoms": 0.25, "formation_energy_eV_per_atom": -0.149, "structure_is_from": "the Materials Project"}, {"formula": "MgGa", "space_group": "Cmcm", "share_of_atoms": 0.167, "formation_energy_eV_per_atom": -0.173, "structure_is_by_analogy": true}], "energy_above_that_mixture_meV_per_atom": -6}, "structure": {"cell": {"a": 5.233, "c": 8.495}, "sites": [["Mg", "4f", "1/3", "2/3", 0.0596], ["Pd", "2a", 0, 0, 0], ["Ga", "6h", 0.8307, 0.6614, 0.25]], "relaxed_in": "r²SCAN", "before_relaxation": {"source": "a calculated one from the Alexandria database", "space_group": "P6_3/mmc", "cell": {"a": 5.308, "c": 8.555}, "sites": [["Mg", "4f", "1/3", "2/3", 0.0616], ["Pd", "2a", 0, 0, 0], ["Ga", "6h", 0.8304, 0.6608, 0.25]]}}, "notes_on_the_results": {"notes": ["The relaxed crystal is itself among the listed phases, one from Alexandria.", "No moments survive from a start with parallel spins."]}, "run_times": {"relaxation_and_ground_state": ["The learned potential PET-MAD, first guess at the structure, which DFT may not use (12 atoms): 13 s on 4 vCPUs (AMD EPYC).", "r²SCAN single point, 4 runs (12 atoms): from 7 s (245 k-points, light settings) to 20 s (600 k-points) on 4 vCPUs (AMD EPYC), summing to 52 s.", "r²SCAN relaxation (12 atoms, 245 k-points, 5 steps): 9 s on 16 vCPUs (AMD EPYC).", "r²SCAN single point with band energies (12 atoms, 320 k-points, bands at 125 k-points): 10 s on 16 vCPUs (AMD EPYC).", "Together these used 9.4 vCPU-minutes."]}}